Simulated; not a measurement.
{"formula": "Ba10Bi7Sb3O30", "space_group": "P-1", "property": "point defect", "of": {"defect": "Cl on O's site", "site": ["O", "2i", 0.3711, 0.5729, 0.1238]}, "method": {"name": "HSE06 supercell at one k-point, with the atoms held where r²SCAN left them after a search in PBEsol, and corrected for its size", "program": "VASP 6.6.1, with our DFT code for the band gap and the permittivities, and pydefect 0.10.1 for the correction"}, "notes": ["Charges from +1 to −1 were calculated, in a supercell of 100 atoms whose images lie 10.5 Å apart. There, at one mean-value k-point, away from Γ, VASP relaxed 13 defect structures with PBEsol, and then, with r²SCAN, the best at each charge that the defect held. A relaxation stops, often at its first step in the second functional, once it is predicted to gain under 4 meV more in the first or 8 meV in the second, and that gain is counted. One that runs out of steps may have up to 50 meV left. The size correction (after Kumagai and Oba) uses a static permittivity of 29 to 35 by axis. Of three sites it is on the one that is lowest at a charge of +1, by 0.05 and 0.30 eV in PBEsol. Its other charges were started only there, and on another site its levels may differ. Of the 15 sites that O has, only three were calculated.", "Only the nearest neighbours are listed, so longer bonds may be left out."], "caution": "Some of these results are doubtful; see the notes after them.", "values": {"host_band_gap_eV": 1.45, "stable_charges": null, "transition_levels": [{"charges": "+1/-1", "above_valence_band_eV": null, "below_conduction_band_eV": null}]}, "structure": {"cell": {"a": 6.1, "b": 10.535, "c": 13.719, "alpha": 74.85, "beta": 76.59, "gamma": 73.22}, "sites": [["Ba", "2i", 0.0001, 0.25, 0.7437], ["Ba", "2i", 0.204, 0.1497, 0.4513], ["Ba", "2i", 0.2004, 0.6545, 0.945], ["Ba", "2i", 0.3946, 0.0508, 0.1533], ["Ba", "2i", 0.4054, 0.553, 0.6477], ["Bi", "1a", 0, 0, 0], ["Bi", "2i", 0.1951, 0.3995, 0.2023], ["Bi", "2i", 0.3973, 0.8006, 0.4022], ["Bi", "2i", 0.399, 0.3007, 0.8996], ["Sb", "1g", 0, 0.5, 0.5], ["Sb", "2i", 0.1989, 0.9017, 0.6993], ["O", "2i", -0.0101, 0.7774, 0.7216], ["O", "2i", 0.0548, 0.9415, 0.352], ["O", "2i", 0.0799, 0.9306, 0.8433], ["O", "2i", 0.118, 0.4745, 0.3561], ["O", "2i", 0.1486, 0.4739, 0.8412], ["O", "2i", 0.1622, 0.1796, 0.9225], ["O", "2i", 0.1994, 0.6306, 0.4775], ["O", "2i", 0.2741, 0.3312, 0.0514], ["O", "2i", 0.2601, 0.3455, 0.548], ["O", "2i", 0.3183, 0.8732, 0.5558], ["O", "2i", 0.3493, 0.8711, 0.043], ["O", "2i", 0.3711, 0.5729, 0.1238], ["O", "2i", 0.4032, 0.03, 0.6754], ["O", "2i", 0.4523, 0.7458, 0.7496], ["O", "2i", 0.4759, 0.7319, 0.2515]], "relaxed_in": "r²SCAN", "starting_structure": "a guess, made by putting other elements into another crystal's structure, and relaxing or resizing it with learned potentials"}, "ground_state": {"method": "r²SCAN", "program": "our DFT code", "energy_above_hull_meV_per_atom": 2, "magnetic_order": "none"}, "notes_on_the_results": {"notes": ["VASP then ran HSE06 on two of the defect's structures and on the perfect cell, with the atoms held. Those are the states that were stable in r²SCAN or might become so, and the hybrid hasn't tested any other charge. The valence-band top is the perfect cell's highest level, moved by r²SCAN's step from its k-point to the true top, and the gap of 1.5 eV is HSE06's by our DFT code. These values leave out spin–orbit coupling, which narrows the ground state's gap by 0.10 eV.", "As the Fermi level rises through the gap, the defect's charge seems to go from +1 to −1. (+1/−1) isn't settled: at a charge of 0, not every starting structure settled in the search for a distortion that traps its electron. Whatever that state's energy, the charges +1 and −1 cross 0.85 eV above the valence-band top and 0.61 eV below the conduction-band bottom, so the donor level is at least that deep. The charge of −1 may not be stable at all, since the state at a charge of 0 may lie lower.", "Counting from the valence-band top, the study from r²SCAN's energies, in the same gap, has (+1/−1) unsettled at 0.95 eV.", "At a charge of +1, it has 2 Bi at 2.55 to 2.65 Å, 1 Ba at 2.92 Å and 1 O at 3.07 Å, where O had 2 Bi at 2.12 to 2.28 Å, 1 Ba at 2.72 Å and 1 O at 2.96 Å. At a charge of −1, it has 2 Bi at 2.61 to 2.64 Å and 2 Ba at 2.91 to 3.16 Å, where O had 2 Bi at 2.12 to 2.28 Å and 2 Ba at 2.72 to 3.06 Å.", "Not every starting structure settled in the search for a distortion that traps an electron at a charge of +1, so a lower state at a charge of 0 may have been missed.", "The remaining notes are on the crystal's structure and ground state.", "At its size, the gap in r²SCAN is typically 20 to 40% too narrow, by our tests, and can be under half the real one."], "on_the_method": {"known_error": "Twenty donors' levels were 0.13 eV from measured ones on average, but the eight deeper than 0.1 eV were 0.3 off and the worst 1.2."}}, "run_times": {"this_property": ["Our DFT code, r²SCAN single point (50 atoms, 16 k-points): 26 s on 16 vCPUs (Intel Xeon).", "Our DFT code, HSE06 single point with band energies (50 atoms, 8 k-points, bands at 6 k-points): 12 min on 32 vCPUs (Intel Xeon).", "Our DFT code, r²SCAN single point with band energies (50 atoms, 30 k-points, bands at 4 k-points): 21 s on 16 vCPUs (AMD EPYC).", "Our DFT code, r²SCAN DFPT Γ-point phonons, permittivity and Born charges with their ground state (50 atoms, 30 k-points, further k-points of its own for the field's response): 12 min on 16 vCPUs (AMD EPYC).", "pydefect, finite-size charge corrections, 14 runs: 2 to 4 s each on 4 vCPUs (Intel Xeon), summing to 35 s.", "Its runs, timed or not, include those on the perfect crystal, and the semilocal search for the defect's structures."]}}